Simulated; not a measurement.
{"fragment": "H2", "formula": "H2", "face": "HfSi(210)", "about": "Part of a network of reactions for the thermal atomic layer deposition of HfSi on itself. The slab was cut from the crystal at rev-vdW-DF2's lattice (a = 6.878, b = 3.778, c = 5.234 Å), and is 6.0 Å thick, with its lowest 42% of atoms held and Si outermost. In rev-vdW-DF2 it had the lowest surface energy of 39 endings of 9 low-index faces that aren't polar, each in its smallest cell, at chemical potentials midway between those of the film's equilibria with its two neighbouring solids. In rev-vdW-DF2's tests of this slab with Cl, CO and an adatom, a finer k-mesh than the energies' moved an energy of adsorption by up to 0.004 eV (0.2%), a wider cell (where the site was the same) by 0.009 eV (0.5%), and more held layers by 0.07 eV (4.1%), where the percentages are of those energies' mean size.", "method": "Plane-wave PAW DFT. rev-vdW-DF2 made the structures and vibrations, from starts that learned potentials proposed, and r²SCAN+rVV10, optB88-vdW and RPBE are single points on those structures. optB88-vdW is close kin to rev-vdW-DF2, so their agreement shows little, and RPBE has no dispersion, so it binds large fragments too weakly. A star marks what is adsorbed. Each fragment is alone in its cell on a clean face, where a film that grows is crowded and rough. Energies are electronic, with no zero-point energy unless they say so. The slab is Hf24Si24, with its lowest 20 atoms held, in a cell of 1.07 nm² by 22.5 Å, with a dipole correction. Its k-mesh is 2×2 shifted for structures and 3×3 for energies, which are extrapolated from a Gaussian smearing of 0.2 eV. Each energy had a search for lower electronic states. rev-vdW-DF2's also tested for a magnet, and the other methods have spin only where it found one. Free molecules and solids were relaxed in rev-vdW-DF2 too, in cells and meshes of their own, and each method has one cutoff for them and the slab. Atoms count as bonded within 1.22 times the sum of their covalent radii plus 0.1 Å, and hollows of different stacking aren't told apart. Wavenumbers are with the slab held still, so by the reduced mass the stretch of a bond to one of its atoms is too low, by up to about half where that atom is much the lighter.", "search": "The learned potential PET-MAD relaxed 40 starts, which were made by bringing the free molecule down onto the face, and as that could put its centre on the slab, 24 more that were docked. It then tried 16 changes to the lowest. Another learned potential relaxed 48 more starts. DFT relaxed 3 of the proposed structures.", "known_errors": ["Against 9 binding energies of H, O and small molecules on Ru, Rh and Ir, derived from measurements, the mean absolute error was 0.33 eV (29% of the mean size) in rev-vdW-DF2, 0.49 (43%) in r²SCAN+rVV10, 0.33 (29%) in optB88-vdW and 0.29 (25%) in RPBE. In rev-vdW-DF2, all of them were too strong. RPBE's error is mostly that of NH₃ and two alkanes, which it binds too weakly or not at all. In rev-vdW-DF2, 7 differences between them of over 0.2 eV (0.61 on average) were 25% off, and 100% had the right sign. So rev-vdW-DF2 missed our pass mark (0.2 eV and 25%, with differences under 50% off and 85% right in sign). Trends between faces are barely tested. No measured case had a halogen, a precursor or a large ligand, or was on Mo or a compound.", "A random 75 early fragments were searched again, about three times as hard and from another seed. In rev-vdW-DF2 that found a state over 0.1 eV lower (3% of a mean formation energy) in 6 of them, by at most 0.8 eV. The larger ones among them had had about 50 to 65 starts on PET-MAD, where later ones have 112."], "adsorption_energy_eV": {"reaction": "H2(g) → H2*", "rev-vdW-DF2": -0.38, "r²SCAN+rVV10": -0.44, "optB88-vdW": -0.37, "RPBE": -0.18, "range": "0.26 eV, 76% of their mean size (0.07 eV without RPBE)", "signs": "agree"}, "desorption": {"about": "Whole, by detailed balance with an ideal gas, assuming that every collision sticks with no barrier, on 15 sites a nm². It may react sooner. The adsorbate's atoms vibrate harmonically on a rigid slab, with imaginary modes and those under 50 cm⁻¹ raised to that, which understates the entropy of what is loosely bound.", "°C": [200, 300, 400], "rev-vdW-DF2_zero_point_change_on_adsorbing_eV": 0.12, "free_energy_of_adsorption_at_10_Pa_eV": {"rev-vdW-DF2": [0.59, 0.78, 0.97], "r²SCAN+rVV10": [0.53, 0.72, 0.91], "optB88-vdW": [0.61, 0.8, 0.98], "RPBE": [0.79, 0.98, 1.17]}, "log10_rate_constant_per_s": {"rev-vdW-DF2": [11.0, 11.6, 11.9], "r²SCAN+rVV10": [10.4, 11.1, 11.5], "optB88-vdW": [11.2, 11.7, 12.0], "RPBE": [13.2, 13.4, 13.5], "range": [2.8, 2.3, 2.0], "range_without_RPBE": [0.8, 0.6, 0.5]}}, "in_rev-vdW-DF2": {"bonded": "H to 1 Hf (×2)", "bonds_to_the_slab_Å": {"H1–Hf(s)": [2.18], "H2–Hf(s)": [2.19]}, "own_bonds_Å": {"H1–H2": 0.79}, "bader_charge_e": -0.07, "bader_charges_e": {"H1": -0.03, "H2": -0.04}, "work_function_eV": {"clean": 4.4, "with_it": 4.27}, "d_band_centre_of_the_bonded_atoms_when_clean_eV": 1.36, "largest_move_of_a_slab_atom_Å": 0.03, "wavenumbers_cm-1": "184 252 372 650 1127 3591", "poses_and_their_eV_above_it_on_the_structures_mesh": [["H to 1 Hf (×2)", 0.0], ["H to 1 Hf (×2)", 0.17]], "structure_Å": "H1 0.00 0.00 1.73; H2 0.57 0.55 1.76; Hf(s) 0.45 0.20 -0.40"}, "run_times": ["a search for a fragment's poses with the learned potential PET-MAD (50 atoms): 146 s on 16 vCPUs (AMD EPYC).", "relaxations with a learned potential, and not DFT (50 atoms): 5 s on one shared H100.", "rev-vdW-DF2 relaxation of a slab, 4 runs (48 to 50 atoms): 52 to 291 s each on 16 vCPUs (AMD EPYC, Intel Xeon).", "rev-vdW-DF2 single point on a slab, with a search for lower electronic states, 3 runs (48 to 50 atoms): 25 to 276 s each on 16 vCPUs (Intel Xeon).", "r²SCAN+rVV10 single point on a slab, with a search for lower electronic states, 2 runs (48 to 50 atoms): 90 to 338 s each on 16 vCPUs (AMD EPYC, Intel Xeon).", "optB88-vdW single point on a slab, with a search for lower electronic states, 2 runs (48 to 50 atoms): 45 to 50 s each on 16 vCPUs (AMD EPYC).", "RPBE single point on a slab, with a search for lower electronic states, 2 runs (48 to 50 atoms): 24 to 32 s each on 16 vCPUs (AMD EPYC).", "rev-vdW-DF2 force constants of an adsorbate by finite differences in the DFT code (50 atoms): 214 s on 16 vCPUs (AMD EPYC)."]}